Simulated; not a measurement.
{"formula": "HoPO4", "space_group": "I4_1/amd", "property": "the elastic constants, and the bulk, shear and Young's moduli, in a hybrid", "method": {"name": "small strains in a hybrid, starting from the crystal as relaxed in PBE0", "program": "dft", "run_in": "PBE0", "as_run": ["The DFT code strained the relaxed crystal in PBE0. Its stresses are corrected for a coarse k-mesh by runs of r²SCAN."], "by_quantity": ["bulk modulus: PBE0, Hill's mean"], "in_general": "The crystal is strained slightly along each independent direction, in the hybrid that relaxed it and its own magnetic order. Each cell's atoms are relaxed on a coarse k-mesh, and r²SCAN's change of stress on a fine one corrects for that, except in a magnetic or correlated insulator, or where a strain nearly closes r²SCAN's gap. The moduli are Hill's means at 0 K. The DFT code relaxes the crystal and each strained cell's atoms, and gives the stresses. Our own scripts combine them and fit the constants.", "caveats": ["Our PAW files hold the 4f electrons of Ho in the core, as those of a trivalent ion, so its 4f moments and levels are left out unless a method treats that shell by name."]}, "notes": ["The DFT code strained the relaxed crystal in PBE0. Its stresses are corrected for a coarse k-mesh by runs of r²SCAN."], "caution": "Some of these results are doubtful; see the notes after them.", "values": {"bulk_modulus_in_GPa": 152, "shear_modulus_in_GPa": 69, "Young's_modulus_in_GPa": 179}, "structure": {"origin_choice": 2, "cell": {"a": 6.879, "c": 5.984}, "sites": [["Ho", "4a", 0, 0.75, 0.125], ["P", "4b", 0, 0.25, 0.375], ["O", "16h", 0, 0.0754, 0.2145]], "relaxed_in": "PBE0", "starting_structure": "a measured one from the Crystallography Open Database"}, "notes_on_the_results": {"notes": ["Elastic constants in GPa (atoms relaxed under strains of about 1%, x along a and y in the plane of a and b): C₁₁ = 281, C₁₂ = 30.3, C₁₃ = 102, C₃₃ = 391, C₄₄ = 79.2, C₆₆ = 20.1.", "A polycrystal, by Hill's mean: bulk modulus 152 GPa, shear modulus 68.8 GPa, Young's modulus 179 GPa, Poisson's ratio 0.30. The crystal is so anisotropic that the mean is only a rough guide, since Reuss's and Voigt's bounds put the shear modulus between 54.1 and 83.6 GPa.", "Held at the hybrid's lattice and not its own, and with its atoms relaxed, r²SCAN gives a bulk modulus of 156 GPa and a shear modulus of 70.2 GPa."]}, "run_times": {"this_calculation": ["r²SCAN relaxation in a fixed cell for the elastic constants, 3 runs (12 atoms, 5×5×5 k-mesh): from 11 s (3 steps) to 19 s (4 steps) on 4 vCPUs (Intel Xeon), summing to 47 s.", "r²SCAN relaxation in a fixed cell for the elastic constants, 2 runs (12 atoms, 5×5×5 k-mesh): 7 s (5 steps) and 9 s (6 steps) on 16 vCPUs (AMD EPYC).", "PBE0 relaxation in a fixed cell for the elastic constants, 4 runs (12 atoms, 3×3×3 k-mesh): from 37 s (3 steps) to 1.8 min (4 steps) on 16 vCPUs, summing to 4.2 min.", "r²SCAN single point for the elastic constants, 8 runs (12 atoms): from 5 s (3×3×3 k-mesh) to 9 s (5×5×5 k-mesh) on 4 vCPUs (Intel Xeon), summing to 56 s.", "Together these used 79 vCPU-minutes."]}}